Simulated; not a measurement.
{"formula": "AuSn2Te", "space_group": "R3m", "property": "Mössbauer parameters", "of": {"nucleus": "197Au"}, "method": {"name": "r²SCAN+rVV10", "program": "dft", "known_error": "Those of linear gold(I) were 11 to 38% too small, and those of square-planar gold(III) up to 1.9 mm/s off, most of all where the measured one is near zero."}, "notes": ["Spin–orbit coupling is left out, which can move the gradients at and beside Au, Sn and Te. In our tests it moved some heavy elements' by next to nothing, and Bi's in Bi₂Se₃ by over half.", "The line was fitted to shifts from −1.47 to +2.45 mm/s, so one outside that range may be further off."], "values": {"sites": {"Au": {"isomer_shift_mm_per_s": null, "quadrupole_splitting_mm_per_s": -0.79, "Vzz_1e21_V_per_m2": -7.46, "asymmetry": 0, "Vzz_axis": "along c"}}}, "structure": {"cell": {"a": 4.022, "c": 22.499}, "sites": [["Au", "3a", 0, 0, 0], ["Sn", "3a", 0, 0, 0.4055], ["Sn", "3a", 0, 0, 0.595], ["Te", "3a", 0, 0, 0.17]], "relaxed_in": "r²SCAN+rVV10", "starting_structure": "a calculated one from the Alexandria database"}, "ground_state": {"method": "r²SCAN+rVV10", "program": "dft", "energy_above_hull_meV_per_atom": 107, "magnetic_order": "none"}, "notes_on_the_results": {"notes": ["The parameters are for atoms at rest. Velocities are for the γ ray of 77.3 keV. The splitting has the sign of eQVzz, for the ground level's tabulated quadrupole moment Q of +547 mb (Stone, IAEA, INDC(NDS)-0833, 2021).", "At Au the isomer shift comes out as +5.22 mm/s.", "By Löwdin's projections in the DFT code, Au's d orbitals hold 9.62 electrons, and dxy + dx²−y² − (dxz + dyz)/2 − dz² is +0.01, with z along the axis of Vzz. These counts move charge from anions to cations, so they compare only between sites with like neighbours, and to about 0.03 electron. A positive imbalance makes Vzz more positive, but uneven p orbitals, which aren't counted, often outweigh it.", "The isomer shift is against a source in Pt, from the density at the nucleus by a straight line that is fitted to the measured shifts of 12 sites. It misses those by nearly a fifth of their range, so the shift isn't given as a value."]}, "run_times": {"this_property": ["r²SCAN+rVV10 single point with electric field gradients (4 atoms, 10,800 k-points): 86 s on 4 vCPUs (Intel Xeon).", "r²SCAN+rVV10 single point with electric field gradients on a coarser k-mesh as a check (4 atoms, 4,000 k-points): 78 s on 4 vCPUs (Intel Xeon).", "r²SCAN+rVV10 single point (4 atoms, 2,646 k-points): 60 s on 4 vCPUs (Intel Xeon).", "Together these used 15 vCPU-minutes."]}}